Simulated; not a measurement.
{"formula": "Y4GeAs2", "space_group": "I-42d", "property": "plasma frequency and Fermi velocity", "method": {"name": "r²SCAN", "program": "The DFT code and BoltzTraP2 26.3.1", "known_error": "In our tests on 28 metals, its plasma frequencies missed the measured ones by 13% in the median and were mostly too high, most of all in the magnets Fe and FeSn, at 1.7 and 2.6 times the measured."}, "notes": ["BoltzTraP2 interpolated the bands from 75 irreducible k-points. The sums over the Fermi surface are at 300 K, without spin–orbit coupling. The plasma frequency is Drude's, unscreened. All electrons are taken to have one mean free path λ, which isn't calculated. Correlations that make electrons heavier are left out.", "These are the figures of the magnetic order that is given, and can change much with that order."], "caution": "The crystal's structure or ground state is in some doubt; see the notes after the results.", "values": {"plasma_frequency_eV": 1.88, "rms_fermi_velocity_1e5_m_per_s": 2.46, "resistivity_times_mean_free_path_1e-16_ohm_m2": 37.9, "lowest_plasma_frequency_eV": 1.86, "highest_plasma_frequency_eV": 1.91, "resistivity_times_mean_free_path_along_best_axis_1e-16_ohm_m2": 36.9, "resistivity_times_mean_free_path_along_worst_axis_1e-16_ohm_m2": 38.4, "spin_polarisation_of_current_percent": 84}, "structure": {"cell": {"a": 8.774, "c": 8.754}, "sites": [["Y", "16e", 0.0644, 0.1839, 0.3085], ["Ge", "4a", 0, 0, 0], ["As", "8d", 0.3755, 0.25, 0.125]], "relaxed_in": "r²SCAN", "starting_structure": "a calculated one from the Alexandria database"}, "ground_state": {"method": "r²SCAN", "program": "dft", "energy_above_hull_meV_per_atom": 85, "magnetic_order": "ferromagnetic"}, "notes_on_the_results": {"notes": ["The plasma frequency is 1.86 eV in the ab plane and 1.91 along c, with a root mean square of 1.88.", "The resistivity times λ is 38.4 × 10⁻¹⁶ Ω m² in the ab plane and 36.9 along c, with a harmonic mean of 37.9.", "The mean plasma frequency is 1.80 eV for the majority spin and 0.52 eV for the minority spin, which add in squares. In these sums the two spins have 0.42 and 0.12 states per eV and atom, with root-mean-square velocities of 2.66 and 1.48 × 10⁵ m/s. With one relaxation time, the current's spin polarisation is 84%, in favour of the majority spin.", "The remaining notes are on the crystal's structure and ground state.", "DFT often gives a metal weak moments that the real one lacks, so this one's may not be real."]}, "run_times": {"this_property": ["r²SCAN single point with band energies, 3 runs (14 atoms, 256 k-points, spin-polarised): from 77 s (bands at 30 k-points) to 3.4 min (bands at 320 k-points) on 16 vCPUs (Intel Xeon), summing to 6.4 min.", "BoltzTraP2, band interpolation and Boltzmann transport, 2 runs (14 atoms, 12 bands): 5 s (30 irreducible k-points) and 5 s (75 irreducible k-points) on 4 vCPUs (AMD EPYC).", "Together these used 1.7 vCPU-hours."]}}